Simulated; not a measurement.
{"formula": "Al2O3", "space_group": "R-3c", "property": "point defect", "of": {"defect": "Ru on Al's site"}, "method": {"name": "HSE06 supercell at one k-point, with the atoms relaxed from where r²SCAN left them after a search in PBEsol, and corrected for its size", "program": "VASP 6.6.1, with our DFT code for the band gap and the permittivities, and pydefect 0.10.1 for the correction", "known_error": "Twelve levels of V to Ni in five semiconductors, none an oxide or halide, lay 0.2 eV too near the valence band on average and up to 0.75; those tests had no relaxation in the hybrid and no 4d or 5d guest. This method failed a later check on impurities of many sorts, though it would have passed without the cases in Ge. It missed 11 of 52 measured levels, and we allowed at most a fifth. With each missed one put at a band edge, it was off by 17% of the gap on average, and a guess of mid-gap by 24%. That leaves out 54 more, which it hadn't settled or hadn't been run for. Of the 33 in hosts other than Ge it missed 2, and was off by 9%, against that guess's 24%."}, "notes": ["Charges from +3 to −3 were calculated, in a supercell of 80 atoms whose images lie 9.5 Å apart. There, at one mean-value k-point, away from Γ, VASP relaxed 41 defect structures with PBEsol, and then, with r²SCAN, the best at each charge that the defect held. A relaxation stops, often at its first step in the second functional, once it is predicted to gain under 4 meV more in the first or 8 meV in the second, and that gain is counted. One that runs out of steps may have up to 50 meV left. The size correction (after Kumagai and Oba) uses a static permittivity of 9.3 to 11.3 by axis.", "Each charge's spin was chosen at a k-point that splits degenerate levels, and in PBEsol unless another came close there, so a higher one may be the true one. Only the nearest neighbours are listed, so longer bonds may be left out.", "The remaining notes are on the crystal's structure and ground state.", "The gap in r²SCAN is typically 20 to 30% too narrow, by our tests."], "caution": "Some of these results are doubtful; see the notes after them.", "structure": {"cell": {"a": 4.759, "c": 12.995}, "sites": [["Al", "12c", 0, 0, 0.1481], ["O", "18e", 0.3064, 0, 0.25]], "relaxed_in": "r²SCAN", "starting_structure": "a measured one from the Crystallography Open Database"}, "values": {"host_band_gap_eV": 8.09, "stable_charges": [2, 1, 0, -1, -3], "further_charges_may_be_stable": true, "transition_levels": [{"charges": "+2/+1", "above_valence_band_eV": 1.35, "below_conduction_band_eV": 6.75}, {"charges": "+1/0", "above_valence_band_eV": 2.66, "below_conduction_band_eV": 5.43}, {"charges": "0/-1", "above_valence_band_eV": 4.38, "below_conduction_band_eV": 3.72}, {"charges": "-1/-3", "above_valence_band_eV": 8.04, "below_conduction_band_eV": 0.06}], "capture_of_a_carrier": {"charge_before": -1, "captures": "hole", "zero_phonon_line_eV": 4.38, "relaxation_energy_eV": 1.08, "mean_phonon_energy_meV": 91, "huang_rhys_factor": 11.8, "classical_barrier_to_nonradiative_capture_eV": 2.52, "emission_peak_if_radiative_eV": 3.3, "emission_width_at_300_K_eV": 0.76}}, "ground_state": {"method": "r²SCAN", "program": "our DFT code", "energy_above_hull_meV_per_atom": 0, "magnetic_order": "none"}, "notes_on_the_results": {"notes": ["VASP then relaxed the perfect cell and seven of the defect's structures in HSE06, on the same lattice. The perfect cell's atoms hardly moved. The valence-band top is the perfect cell's highest level, moved by r²SCAN's step from its k-point to the true top, and the gap of 8.1 eV is HSE06's by our DFT code.", "With r²SCAN, VASP also ran the states that are stable or nearly so in a larger supercell, of 190 atoms whose images lie 12.7 Å apart, but at a charge of +3, a carrier that was held in the first cell didn't stay localised there. So they all keep the first cell's energies, of which that state's is less sure than usual.", "As the Fermi level rises through the gap, the defect's charge goes from +2 to +1, then 0, then −1, then −3. (+2/+1) lies 1.35 eV above the valence-band top and 6.75 eV below the conduction-band bottom. (+1/0) lies 2.66 eV above the valence-band top and 5.43 eV below the conduction-band bottom. (0/−1) lies 4.38 eV above the valence-band top and 3.72 eV below the conduction-band bottom. (−1/−3) lies 8.04 eV above the valence-band top and 0.06 eV below the conduction-band bottom. It takes more than one electron at once, but there the charge −2 lies 0.01 eV higher, so near that a negative U isn't shown.", "Counting from the valence-band top, the study from r²SCAN's energies, in the same gap, has (+2/+1) at 1.82 eV; (+1/0) at 3.03 eV; (0/−1) at 4.59 eV; (−1/−3) at 8.07 eV.", "At a charge of −1, it has 6 O at 2.06 Å, where Al had 6 O at 1.86 to 1.97 Å. At a charge of 0, with one unpaired electron and 91% of the atoms' spin on one Ru, it has 6 O at 2.00 to 2.03 Å, where Al had 6 O at 1.86 to 1.97 Å. At a charge of −3, it has 5 O at 2.04 to 2.29 Å and 1 Al at 2.46 Å, where Al had 6 O at 1.86 to 1.97 Å and 1 Al at 2.65 Å (of which 1 O is now 2.79 Å away), and lies 0.3 Å off the site, and one O atom has moved 1.2 Å away from the defect's site. At a charge of +1, with two unpaired electrons and 85% of the atoms' spin on one Ru, it has 6 O at 1.93 to 1.99 Å, where Al had 6 O at 1.86 to 1.97 Å. At a charge of +2, with three unpaired electrons and 76% of the atoms' spin on one Ru, it has 6 O at 1.89 to 1.96 Å, where Al had 6 O at 1.86 to 1.97 Å.", "The defect's own relaxation in HSE06 gained 0.09 eV at +3, 0.04 eV at +2, 0.05 eV at +1, 0.03 eV at 0, 0.03 eV at −1, 0.02 eV at −2 and 0.04 eV at −3.", "At a charge of −1 the defect can capture a hole from the valence-band top, which frees 4.38 eV. The atoms then move, by 0.9 amu^½ Å in mass-weighted distance, and give 1.08 eV to phonons, so the emission peaks at 3.30 eV. Of that relaxation, 0.51 eV is the correction for the cell's size, mostly for the ions' polarisation beyond it. The motion and its forces are only those within the cell. By the forces that set off that motion, the phonons' mean energy is 91 meV, and so the Huang–Rhys factor is 12. That makes the band 0.74 eV wide at half its height in the cold, and 0.76 eV at 300 K. The two states' parabolas cross 2.5 eV up, which is the classical barrier to capture without light. Any error in HSE06's gap passes into these energies. Stiff modes rule the phonons' mean energy, so the Huang–Rhys factor is a lower bound. This isn't the light of a transition within Ru's own d or f shells, which wasn't calculated. In our one test, HSE06 put the emission of C in GaN 0.6 eV too low.", "Where Ru has a partly filled d or f shell, its levels are less sure, since its starting structures and spins come from semilocal functionals, and a hybrid too can misplace such a shell. That near the conduction-band bottom, and at so high a charge, (−1/−3) may not lie in the gap at all, given the error of the correction for the cell's size.", "HSE06 often makes so wide a gap too narrow, by a few tenths of an eV or, in the widest, by over 2 eV, so levels may lie further from one edge or both than is given, and one just inside the true gap may be missed.", "The functionals r²SCAN and HSE06 agree that this defect can turn positive (a donor level) or negative (an acceptor level), and that it is stable at a charge of +2, +1, 0, −1 and −3. A level counts here however deep it is, and needn't dope the crystal. Further charges may be stable in each. Of the levels that can be compared, (+2/+1) differs most: r²SCAN and HSE06 put it 22% and 17% of the way up their gaps, and differ by 5% of the gap. These results aren't independent: the hybrid starts from r²SCAN's structures and spins and tries no other charge, and r²SCAN takes HSE06's band edges. The defect wasn't calculated in DD-RSH-CAM.", "Across a series of dopants on Al's site in this crystal, r²SCAN, HSE06 and DD-RSH-CAM agree on the trend of the levels that all three give as values. Among 5 dopants, 13 pairs of those levels have the same charges and lie at least 5% of the gap apart in some functional, and all three put 13 of these pairs in the same order. That leaves out any level that one of them doesn't settle, on which they may agree less. On whether a dopant can turn positive, negative, both or neither anywhere in the gap, they agree for 6 of the 6 whose stable charges all three give."]}, "run_times": {"this_property": ["Our DFT code, r²SCAN single point (10 atoms, 100 k-points): 6 s on 4 vCPUs (Intel Xeon).", "Our DFT code, HSE06 single point with band energies (10 atoms, 4×4×4 k-mesh, bands at 1 k-point): 9 s on 16 vCPUs (AMD EPYC).", "Our DFT code, r²SCAN single point with band energies (10 atoms, 6×6×6 k-mesh, bands at 4 k-points): 5 s on 4 vCPUs (Intel Xeon).", "Our DFT code, r²SCAN DFPT Γ-point phonons, permittivity and Born charges with their ground state (10 atoms, 100 k-points, further k-points of its own for the field's response): 9 s on 16 vCPUs (AMD EPYC).", "pydefect, finite-size charge corrections, 58 runs: 2 to 4 s each on 4 vCPUs, summing to 2.3 min.", "Its runs, timed or not, include those on the perfect crystal, and the semilocal search for the defect's structures."]}}